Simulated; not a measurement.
{"formula": "Sc3RuSi3", "space_group": "Pnma", "property": "vacancy", "of": {"defect": "Si vacancy", "site": ["Si", "4c", 0.3424, 0.25, 0.7516], "charge": 0}, "method": {"name": "r²SCAN supercell, relaxed in a fixed cell", "program": "dft", "known_error": "In 25 pure metals the vacancy's energy was 0.3 eV from the measured one on average and up to 1.1 eV off; no alloy or metallic compound was checked, and of magnetic compounds only two oxides, whose O vacancies were 0.3 and 0.9 eV too high."}, "notes": ["It is in a supercell of 84 atoms that repeats every 10.3 Å.", "In the compound the chemical potential of Si is at most its element's, and wherever it is lower, the vacancy costs less by as much.", "An element's sites are numbered in the order in which the structure lists them."], "values": {"formation_energy_with_its_atom_put_in_its_element_eV": 3.0, "the_same_with_no_atom_moved_eV": 3.11, "element_as": "Si (space group Fd-3m)", "change_of_net_moment_muB": 0.0}, "structure": {"cell": {"a": 11.701, "b": 3.988, "c": 10.267}, "sites": [["Sc", "4c", 0.0195, 0.25, 0.1226], ["Sc", "4c", 0.1049, 0.25, 0.4212], ["Sc", "4c", 0.2982, 0.25, 0.1605], ["Ru", "4c", 0.1778, 0.25, 0.89], ["Si", "4c", 0.0449, 0.25, 0.6949], ["Si", "4c", 0.3225, 0.25, 0.514], ["Si", "4c", 0.3424, 0.25, 0.7516]], "relaxed_in": "r²SCAN", "starting_structure": "a calculated one from the Materials Project"}, "ground_state": {"method": "r²SCAN", "program": "dft", "energy_above_hull_meV_per_atom": 0, "magnetic_order": "none"}, "notes_on_the_results": {"notes": ["Of the sites that DFT relaxed, the cheapest is Si3.", "Relaxing moves the nearest atoms: 1 Ru by 0.04 Å outwards; 2 Si by 0.04 Å outwards on average; 4 Sc by 0.07 Å inwards on average.", "A learned potential (PET-OMat) gave DFT its first guesses, and found no other low minimum by pushing the atoms around this vacancy. Also relaxed: Si1, 0.24 eV higher (its largest move is Ru's 0.21 Å); Si2, 0.34 eV higher (its largest move is Sc's 0.25 Å). That comparison is only on the relaxation's coarser k-points."]}, "run_times": {"this_property": ["The learned potential PET-OMat, relaxations of a supercell with a vacancy (83 atoms, 3 defect positions): 54 s on 16 vCPUs (AMD EPYC).", "r²SCAN relaxation in a fixed cell, 3 runs (83 atoms, 3×3×3 k-mesh): from 85 s (4 steps) to 2.6 min (5 steps) on 16 vCPUs, summing to 6.5 min.", "r²SCAN relaxation in a fixed cell (84 atoms, 3×3×3 k-mesh, 4 steps): 6 s on one H100 GPU.", "r²SCAN single point, 4 runs (83 atoms, 3×3×3 k-mesh, spin-polarised): 7 to 12 s each on one H100 GPU, summing to 38 s.", "r²SCAN single point, 3 runs (83 atoms): from 3.6 min to 6.5 min (both of those: 3×3×3 k-mesh, spin-polarised) on 16 vCPUs (AMD EPYC), summing to 15 min.", "r²SCAN single point, 5 runs: from 31 s (28 atoms, 81 k-points) to 6.2 min (28 atoms, 288 k-points) on 4 vCPUs, summing to 16 min.", "Together these used 6.9 vCPU-hours and 44 s of an H100.", "Its runs, timed or not, include those on the perfect crystal, but not any shared ones behind its element's energy."]}}